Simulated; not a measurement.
{"formula": "VHSeS", "space_group": "R3m", "property": "orbital make-up of the electronic states", "method": {"name": "r²SCAN+rVV10, with Löwdin's projections of the states", "program": "our DFT code", "known_error": "In our tests on 61 crystals, our DFT code and VASP agreed within 0.05 eV on a centre and 1 point on a share nine times in ten, but another choice of orbitals often changes a share by 10 to 60% of itself, and typically moves a centre by 0.1 eV, or by 0.3 for an early metal's d and 0.7 for a metal's p."}, "notes": ["Our DFT code projects the states on free atoms' orbitals, made orthogonal by Löwdin's method, and our own script averages over energy, so counts and shares are approximate.", "A shell's centre is the mean energy of the middle 80% of its filled states, over all its element's atoms, and its marks are the means around their 10% and 90% points. Its count includes its share of the bonds, so a formally empty shell has one too.", "Energies are from the valence-band top, and states are counted down to −12 eV, or −17 for V 3d, Se 4p and S 3p. A shell may have gaps between its marks, so its centre is a mean and needn't be a level. Weight in a distant band can pull a mark far out, and the centre too.", "The shares of the highest filled and the lowest empty state are means over any states that are degenerate with them. Those within 0.3 eV can differ, since a flatter band nearby can outweigh that state.", "The rest of the states lies in shells that aren't named, such as most elements' outer s, or in no orbital, as between the atoms. Most metals' empty p shells aren't projected on, so their neighbours' counts and shares take in part of that weight.", "These states are calculated without spin–orbit coupling, which would split Se 4p."], "caution": "The crystal's structure or ground state is in some doubt; see the notes after the results.", "structure": {"cell": {"a": 3.188, "c": 19.303}, "sites": [["V", "3a", 0, 0, 0], ["H", "3a", 0, 0, 0.3365], ["Se", "3a", 0, 0, 0.7555], ["S", "3a", 0, 0, 0.5875]], "relaxed_in": "r²SCAN+rVV10", "starting_structure": "a calculated one from the Alexandria database"}, "values": {"filled_shells": {"V 3d": {"electrons_per_atom": 3.9, "centre_eV": -2.86, "lower_mark_eV": -7.2, "upper_mark_eV": -1.0}, "H 1s": {"electrons_per_atom": 1.0, "centre_eV": -6.24, "lower_mark_eV": -7.4, "upper_mark_eV": -2.4}, "Se 4p": {"electrons_per_atom": 4.2, "centre_eV": -2.99, "lower_mark_eV": -6.1, "upper_mark_eV": -1.1}, "S 3p": {"electrons_per_atom": 4.4, "centre_eV": -3.05, "lower_mark_eV": -5.7, "upper_mark_eV": -1.2}}, "shares_within_0.3_eV_of_the_valence_band_top_percent": {"V 3d": 42, "S 3p": 29, "Se 4p": 20, "H 1s": 5, "the rest": 4}, "shares_within_0.3_eV_of_the_conduction_band_bottom_percent": {"V 3d": 77, "Se 4p": 11, "S 3p": 7, "H 1s": 1, "the rest": 4}, "shares_of_the_highest_filled_state_percent": {"V 3d": 43, "S 3p": 29, "Se 4p": 19, "H 1s": 7, "the rest": 2}, "shares_of_the_lowest_empty_state_percent": {"V 3d": 73, "Se 4p": 14, "S 3p": 8, "H 1s": 1, "the rest": 4}}, "ground_state": {"method": "r²SCAN+rVV10", "program": "our DFT code", "energy_above_hull_meV_per_atom": 88, "magnetic_order": "none"}, "notes_on_the_results": {"notes": ["The remaining notes are on the crystal's structure and ground state.", "At its size, the gap in r²SCAN+rVV10 is typically 20 to 40% too narrow, by our tests, and can be under half the real one."]}, "run_times": {"this_property": ["Our DFT code, r²SCAN+rVV10 single point with density of states (4 atoms, 11×11×11 k-mesh, 20×20×20 k-mesh for the density of states): 9 s on 16 vCPUs (AMD EPYC)."]}}